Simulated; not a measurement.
{"formula": "MnAu6Ga", "space_group": "C2/m", "property": "Bader charges", "method": {"name": "r²SCAN, with Bader's analysis of the density", "program": "our DFT code", "known_error": "In our tests on over 100 crystals, our DFT code's and VASP's mean charges of an element differed by 0.01 e in the median, and by about 0.3 e at most, in perchlorates, where our DFT code's match a calculation with all the electrons."}, "notes": ["Sites are numbered by element in the order of the structure's list, and are given only where an element's atoms differ by 0.05 e or more.", "A Bader charge is not an oxidation state: in a salt it's usually smaller, and in an alloy it also counts how the atoms share the space.", "Our own script averages the atoms' charges, and gives any maximum of the density on a bond between two like atoms of a non-metal or metalloid to those atoms.", "Electrons between the atoms, as in an electride, count as an atom's unless the density has a maximum there.", "The values leave out spin–orbit coupling.", "The remaining notes are on the crystal's structure and ground state.", "r²SCAN can give a metal moments that are too large, or that the real one lacks, and can choose the wrong order."], "caution": "The crystal's structure or ground state is in some doubt; see the notes after the results.", "values": {"mean_charges_e": {"Mn": 1.09, "Au": -0.31, "Ga": 0.74}, "charges_of_unlike_sites_e": {"Au1": -0.28, "Au2": -0.31, "Au3": -0.33}, "mean_basin_volumes_Å3": {"Mn": 11.2, "Au": 18.9, "Ga": 12.5}}, "structure": {"cell": {"a": 9.289, "b": 4.125, "c": 7.735, "beta": 112.06}, "sites": [["Mn", "2a", 0, 0, 0], ["Au", "4i", 0.2165, 0, 0.3637], ["Au", "4i", 0.2625, 0, 0.8805], ["Au", "4i", 0.4832, 0, 0.2626], ["Ga", "2c", 0, 0, 0.5]], "relaxed_in": "r²SCAN", "starting_structure": "a calculated one from the Alexandria database"}, "ground_state": {"method": "r²SCAN", "program": "our DFT code", "energy_above_hull_meV_per_atom": 36, "magnetic_order": "ferromagnetic", "kind_of_order_is_decided_in_this_method": false}, "notes_on_the_results": {"notes": ["The remaining notes are on the crystal's structure and ground state.", "The magnetic order is undecided, since the lowest states are too close to rank with confidence."]}, "run_times": {"this_property": ["Our DFT code, r²SCAN single point with Bader charges (8 atoms, 810 k-points, spin-polarised): 66 s on 16 vCPUs (AMD EPYC)."]}}